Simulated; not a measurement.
{"formula": "Y3Mg2RhIr2In", "space_group": "Amm2", "property": "surface energy and work function", "of": {"face": "(0 1 1)", "terminations": ["Y, with Ir at 0.50 Å beneath it as cut", "Y, with Ir at 0.55 Å beneath it as cut"]}, "method": {"name": "r²SCAN on a slab", "program": "dft", "known_error": "In our r²SCAN tests, work functions were 0.2 eV too low on average and up to 0.7 (37 faces of 16 crystals), and five elements' mean surface energies within 21% of measurement; compounds' are untested."}, "notes": ["The surface stress is rough: in our test on one face of a metal, it went from 0.8 to 1.9 N/m with the mesh and the thickness.", "The slab's two sides differ, so its energy and stress are their means, and any pair of numbers is in the order of the terminations.", "The slab is bare and stoichiometric. A learned potential (PET-OMat) chose its cut and starting positions, from which r²SCAN relaxed it, with its middle held. A reconstruction may have been missed, and no other thickness was tried.", "The values leave out spin–orbit coupling."], "structure": {"cell": {"a": 3.998, "b": 12.688, "c": 7.356}, "sites": [["Y", "2a", 0, 0, 0], ["Y", "4d", 0, 0.2049, 0.3776], ["Mg", "4e", 0.5, 0.1231, 0.7096], ["Rh", "2a", 0, 0, 0.5874], ["Ir", "4e", 0.5, 0.1683, 0.0824], ["In", "2b", 0.5, 0, 0.3387]], "relaxed_in": "r²SCAN", "starting_structure": "a calculated one from the Open Quantum Materials Database", "slab": {"atoms": 18, "thickness_A": 12.7, "surface_cell": {"a": 4.0, "b": 7.33, "gamma": 90.0}}}, "values": {"mean_surface_energy_J_per_m2": 1.3, "work_function_eV": [3.11, 2.94], "mean_tensile_surface_stress_averaged_over_directions_N_per_m": 0.6, "outer_atoms_move_out_from_slab_middle_A": [{"Y": -0.17}, {"Y": -0.18}]}, "ground_state": {"method": "r²SCAN", "program": "dft", "energy_above_hull_meV_per_atom": 24, "magnetic_order": "none"}, "notes_on_the_results": {"notes": ["The cut breaks 13.6 Y–Ir (2.99 Å), 6.8 Y–In (3.19 Å), 6.8 Y–Mg (3.21 Å), 3.4 Ir–In (2.85 Å) and 3.4 Mg–Ir (2.80 Å) bonds per nm², for the two new faces together.", "Another cut of this face gives 1.32 J/m², as the mean of its two sides."]}, "run_times": {"this_property": ["The learned potential PET-OMat, first guess at the structure, which DFT may not use (9 atoms): 11 s on 4 vCPUs (AMD EPYC).", "The learned potential PET-OMat, screening and relaxations of candidate slabs, 4 runs (at most 112 atoms): from 42 s (1 face) to 3.2 min (12 faces) on 16 vCPUs, summing to 5.4 min.", "r²SCAN relaxation in a fixed cell, 7 runs (cell with vacuum): from 18 s (18 atoms, 50 k-points, 4 steps) to 4.6 min (54 atoms, 20 k-points, 6 steps) on 16 vCPUs, summing to 8.7 min.", "r²SCAN single point, 12 runs: from 22 s (9 atoms, 1,232 k-points) to 4.6 min (54 atoms, 42 k-points, cell with vacuum) on 16 vCPUs, summing to 13 min.", "Together these used 7.3 vCPU-hours.", "These runs were for 7 cuts of its faces together."]}}